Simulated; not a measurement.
{"formula": "Ba3GaS4Br", "space_group": "Pnma", "property": "surface energy and band edges", "of": {"face": "(0 1 0)", "termination": "Ba, with S at 0.28 Å beneath it as cut"}, "method": {"name": "r²SCAN+rVV10 on a slab, with HSE06 for the band edges that are marked so", "program": "dft", "known_error": "In our tests on ten faces, ionisation energies were on average 0.4 eV off in HSE06 and 0.8 in r²SCAN, and up to 1.1 and 1.7 too low (MgO), and seven faces' affinities 0.3 and 0.4 eV off on average, and up to 0.9 and 1.2; the surface energy is untested."}, "notes": ["The band edges are the crystal's own, and leave out the face's states in the gap.", "The cut breaks 15.3 Ba–S (3.07 to 3.62 Å) and 3.8 Ba–Br (3.42 Å) bonds per nm², for the two new faces together.", "The slab is bare and stoichiometric. A learned potential (PET-OMat) chose its cut and starting positions, from which r²SCAN+rVV10 relaxed it, with its middle held. A reconstruction may have been missed.", "The remaining notes are on the crystal's structure and ground state.", "The gap in r²SCAN+rVV10 is typically 20 to 30% too narrow, by our tests."], "caution": "Some of these results are doubtful; see the notes after them.", "structure": {"cell": {"a": 12.38, "b": 9.638, "c": 8.455}, "sites": [["Ba", "4c", 0.0244, 0.25, 0.0845], ["Ba", "8d", 0.164, 0.0198, 0.5864], ["Ga", "4c", 0.3936, 0.25, 0.8093], ["S", "4c", 0.2136, 0.25, 0.8593], ["S", "4c", 0.4925, 0.25, 0.0355], ["S", "8d", 0.0724, 0.549, 0.1869], ["Br", "4c", 0.267, 0.25, 0.3293]], "relaxed_in": "r²SCAN+rVV10", "starting_structure": "a measured one from the Crystallography Open Database", "slab": {"atoms": 108, "thickness_A": 28.9, "surface_cell": {"a": 8.45, "b": 12.38, "gamma": 90.0}}}, "values": {"surface_energy_J_per_m2": 0.54, "ionisation_energy_eV": 4.06, "electron_affinity_eV": 0.58, "ionisation_energy_hse06_eV": 4.4, "electron_affinity_hse06_eV": 0.33, "gap_at_face_eV": 3.28, "empty_surface_states_below_conduction_bottom_eV": 0.2, "tensile_surface_stress_averaged_over_directions_N_per_m": 0.5, "outer_atoms_move_out_from_slab_middle_A": {"Ba": -0.36}}, "ground_state": {"method": "r²SCAN+rVV10", "program": "dft", "energy_above_hull_meV_per_atom": 0, "magnetic_order": "none"}, "notes_on_the_results": {"notes": ["The lowest of the face's empty states lies only 0.78 eV under the vacuum level, and so may reach well outside the face."]}, "run_times": {"this_property": ["The learned potential PET-OMat, first guess at the structure, which DFT may not use (36 atoms): 8 s on 4 vCPUs (AMD EPYC).", "The learned potential PET-OMat, screening and relaxations of candidate slabs, 4 runs: from 76 s (at most 128 atoms, 1 face) to 8.5 min (at most 128 atoms, 12 faces) on 16 vCPUs (AMD EPYC), summing to 15 min.", "r²SCAN+rVV10 relaxation in a fixed cell, 6 runs (4 k-points, cell with vacuum): from 38 s (72 atoms, 4 steps) to 3.5 min (72 atoms, 5 steps) on 16 vCPUs, summing to 8.0 min.", "r²SCAN+rVV10 single point, 14 runs: from 9 s (36 atoms, 18 k-points) to 2.5 min (72 atoms, 42 k-points, cell with vacuum) on 16 vCPUs, summing to 10 min.", "r²SCAN+rVV10 single point (36 atoms, 4 k-points, cell with vacuum): 54 s on 4 vCPUs (Intel Xeon).", "r²SCAN+rVV10 single point with band energies, 3 runs (cell with vacuum): from 88 s (72 atoms, 9 k-points, bands at 14 k-points) to 3.6 min (108 atoms, 4 k-points, bands at 12 k-points) on 16 vCPUs, summing to 8.1 min.", "r²SCAN+rVV10 single point with band energies (36 atoms, 8 k-points, bands at 1 k-point): 30 s on 4 vCPUs (Intel Xeon).", "HSE06 single point with band energies (36 atoms, 4 k-points, bands at 1 k-point): 37 s on 32 vCPUs (Intel Xeon).", "HSE06 single point, 3 runs (cell with vacuum): from 49 s (72 atoms, 1 k-point) to 1.7 min (72 atoms, 2 k-points) on 16 vCPUs (AMD EPYC), summing to 3.4 min.", "Together these used 12 vCPU-hours.", "These runs were for 4 cuts of its faces together."]}}